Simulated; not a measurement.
{"formula": "KMnPuTe3", "space_group": "P2_1/m", "property": "relaxed structure and formation energy", "method": {"name": "r²SCAN+rVV10", "program": "dft", "known_error": "On compounds of Pa to Cm in our tests, with or without rVV10, it missed over 50 measured formation enthalpies by 0.07 to 0.08 eV per atom and 147 volumes by 2.2% on average."}, "notes": ["A learned potential took the relaxation's first steps, and DFT finished it. No distortion of lower symmetry was looked for, except any that an order of spins or orbitals brings, so the crystal may be unstable against one.", "The values with spin–orbit coupling rest on a further run, with no atom moved and the spins started along c. All the others leave it out. With Pa to Cm we haven't tested the coupling's effect on the formation energy against measurement, and it can differ much between functionals and between programs.", "The hull is built from a list of measured and predicted phases of these elements, in the same method. Most of those were relaxed by a learned potential and then loosely by DFT, which in a few left the potential's cell as it was.", "In our tests the cohesive energies of 22 transition metals missed by 0.4 eV per atom on average, and a compound carries its elements' errors in proportion.", "In our tests the cohesive energies of Th to Cm missed by up to 1 eV per atom.", "The density takes Pu's mass number as 244.", "A label such as Te1 counts that element's sites, in the structure's order.", "Our list of phases has no other structure of this formula, so none was compared.", "A partly filled 5f shell has several states in r²SCAN, and a calculation can end in one that is up to 0.1 eV per atom above the lowest, with another gap and another ranking of the magnetic orders.", "The moments on plutonium are the spins alone, without the orbital moment, which opposes the spin and is usually as large or larger. The real moments on plutonium, and their order, may be quite different, or they may vanish. With five 5f electrons plutonium's real moment is about 1 μB at most, and with six it is zero, so a larger spin here doesn't mean a larger real moment.", "Plutonium has no stable isotope, so this crystal is radioactive.", "With moments on an open 5f shell, the gap in r²SCAN+rVV10 was typically one to two thirds of HSE06's in our tests, both without spin–orbit coupling, which may narrow them.", "r²SCAN+rVV10 can choose the wrong magnetic order, or give one to a crystal that really has none."], "structure": {"cell": {"a": 9.53, "b": 4.498, "c": 10.235, "beta": 105.26}, "sites": [["K", "2e", 0.2004, 0.25, 0.2341], ["Mn", "2e", 0.0792, 0.25, 0.5988], ["Pu", "2e", 0.6724, 0.25, 0.1431], ["Te", "2e", 0.1003, 0.25, 0.8651], ["Te", "2e", 0.5445, 0.25, 0.83], ["Te", "2e", 0.7894, 0.25, 0.4727]], "relaxed_in": "r²SCAN+rVV10", "before_relaxation": {"source": "a calculated one from the Alexandria database", "space_group": "P2_1/m", "cell": {"a": 9.646, "b": 4.521, "c": 10.394, "beta": 107.29}, "sites": [["K", "2e", 0.2063, 0.25, 0.2367], ["Mn", "2e", 0.0849, 0.25, 0.6009], ["Pu", "2e", 0.6724, 0.25, 0.1446], ["Te", "2e", 0.1037, 0.25, 0.8621], ["Te", "2e", 0.5395, 0.25, 0.8338], ["Te", "2e", 0.7884, 0.25, 0.4685]]}}, "values": {"formation_energy_eV_per_atom": -1.15, "energy_above_hull_meV_per_atom": 10, "cohesive_energy_eV_per_atom": 3.75, "band_gap_eV": 0.64, "gap_is_direct": false, "least_direct_gap_eV": 0.73, "density_g_per_cm3": 5.66, "volume_Å3_per_atom": 35.28, "magnetic_order": "ferrimagnetic", "kind_of_order_is_decided_in_this_method": null, "net_moment_μB_per_formula_unit": 5.0, "formation_energy_with_spin_orbit_eV_per_atom": -1.13, "band_gap_with_spin_orbit_eV": 0.6, "dimensions_of_bonding": 3, "is_polar": false, "nearest_neighbours_Å": {"Mn–Te": 2.68, "Pu–Te": 3.11, "K–Te": 3.5}, "neighbours": {"K": "7 Te at 3.50 to 3.73 Å", "Mn": "4 Te (1 at 2.68, 1 at 2.72 and 2 at 2.77 Å) and 2 Mn at 3.13 Å [MnTe₄ tetrahedron]", "Pu": "6 Te at 3.11 to 3.26 Å [PuTe₆ octahedron]", "Te1": "1 Mn at 2.68 Å, 2 Pu at 3.14 Å and 3 K (2 at 3.57 and 1 at 3.64 Å)", "Te2": "3 Pu (1 at 3.11 and 2 at 3.12 Å) and 2 K at 3.50 Å", "Te3": "3 Mn (1 at 2.72 and 2 at 2.77 Å), 1 Pu at 3.26 Å and 2 K at 3.73 Å"}, "shortest_distances_of_other_pairs_Å": {"Mn–Pu": 3.79}, "lowest_mixture_of_other_formulas": [{"formula": "K2Mn3Te4", "space_group": "Ibam", "share_of_atoms": 0.5, "formation_energy_eV_per_atom": -0.887, "structure_is_by_analogy": true}, {"formula": "Pu2Te3", "space_group": "Pnma", "share_of_atoms": 0.278, "formation_energy_eV_per_atom": -1.416, "structure_is_by_analogy": true}, {"formula": "KPuTe2", "space_group": "R-3m", "share_of_atoms": 0.222, "formation_energy_eV_per_atom": -1.457, "structure_is_from": "Alexandria"}], "energy_above_that_mixture_meV_per_atom": 10}, "notes_on_the_results": {"notes": ["Through its 4 Te, Mn shares edges with 2 Mn and 2 Pu, and corners with 2 Mn (Mn–Te–Mn 109°) and 1 Pu. Through its 6 Te, Pu shares edges with 2 Mn and 4 Pu, and a corner with 1 Mn. That count leaves out K.", "The formation energy is relative to bcc K, antiferromagnetic δ-Mn (lower in r²SCAN+rVV10 than its usual form), distorted δ-Pu (not its usual form, antiferromagnetic in r²SCAN+rVV10, unlike the real metal) and trigonal Te.", "In its magnetic order, a distortion shifts atoms by up to 0.02 Å, which is averaged out in the structure that is given. Before that averaging, half of Pu has 6 Te (3 at 3.11, 2 at 3.14 and 1 at 3.25 Å) and half has 6 Te (3 at 3.12, 2 at 3.14 and 1 at 3.28 Å).", "The band gap is indirect, from the zone-boundary point k = (0.5, 0, −0.5) to the zone-boundary point k = (0.5, 0.5, −0.5). Both edges of the gap belong to the majority spin. The least direct gap within one spin lies at the zone-boundary point k = (0.5, 0.5, −0.5). Here k is in the reciprocal axes of the conventional cell.", "Spin–orbit coupling changes the gap by at most a third, and on average narrows the direct gaps by under a third of the least one, so the bands are taken not to be inverted by it.", "A run with spin–orbit coupling can settle in several states, so it was started both afresh and from the saved density of a run without the coupling. The start from the density gives the values with the coupling, since it ended 16 meV per Pu atom below the fresh start, which had a gap of 0.30 eV. These starts can't rule out a still lower state. Each run that read the density was on the DFT code, and its time includes a repeat of the run that saved it."]}, "run_times": {"relaxation_and_ground_state": ["The learned potential PET-OMat, first guess at the structure, which DFT may not use (12 atoms): 10 s on 4 vCPUs (AMD EPYC).", "r²SCAN+rVV10 single point (12 atoms, 30 k-points, spin-polarised): 4.2 min on 4 vCPUs (Intel Xeon).", "r²SCAN+rVV10 single point, 32 runs (spin-polarised): from 27 s (12 atoms, 48 k-points, light settings) to 4.2 min (24 atoms, 30 k-points, light settings) on 16 vCPUs, summing to 51 min.", "r²SCAN+rVV10 relaxation, 6 runs (spin-polarised): from 2.3 min (12 atoms, 80 k-points, 2 steps) to 12 min (12 atoms, 48 k-points, 10 steps) on 16 vCPUs (Intel Xeon), summing to 50 min.", "r²SCAN+rVV10 single point with band energies, 3 runs (12 atoms, spin-polarised): from 2.8 min (30 k-points, bands at 16 k-points) to 4.6 min (80 k-points, bands at 126 k-points) on 16 vCPUs (Intel Xeon), summing to 11 min.", "r²SCAN+rVV10+SOC single point with band energies, 2 runs (12 atoms, 30 k-points): 14 min (bands at 16 k-points) and 64 min (with a search for the band edges over many further k-points) on 16 vCPUs (Intel Xeon).", "r²SCAN+rVV10+SOC single point with band energies, 2 runs (12 atoms, 30 k-points): 79 min (bands at 16 k-points) and 4.2 h (with a search for the band edges over many further k-points) on 4 vCPUs (Intel Xeon).", "Together these used 73 vCPU-hours."]}}